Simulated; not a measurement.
{"formula": "TiVRh2", "space_group": "Amm2", "property": "orbital make-up of the electronic states", "method": {"name": "r²SCAN, with Löwdin's projections of the states", "program": "our DFT code", "known_error": "In our tests on 61 crystals, our DFT code and VASP agreed within 0.05 eV on a centre and 1 point on a share nine times in ten, but another choice of orbitals often changes a share by 10 to 60% of itself, and typically moves a centre by 0.1 eV, or by 0.3 for an early metal's d and 0.7 for a metal's p."}, "notes": ["Our DFT code projects the states on free atoms' orbitals, made orthogonal by Löwdin's method, and our own script averages over energy, so counts and shares are approximate.", "A shell's centre is the mean energy of the middle 80% of its filled states, over all its element's atoms, and its marks are the means around their 10% and 90% points. Its count includes its share of the bonds, so a formally empty shell has one too.", "Energies are from the Fermi level, and states are counted down to −12 eV, or −17 for Ti 3d and V 3d. A shell may have gaps between its marks, so its centre is a mean and needn't be a level. Weight in a distant band can pull a mark far out, and the centre too.", "Densities of states are of both spins, and are converged to about 5%, except beside narrow peaks and in dips. Those at the Fermi level are averaged over about 0.1 eV, so beside a steep edge they take in its tail.", "The rest of the states lies in shells that aren't named, such as most elements' outer s, or in no orbital, as between the atoms. Most metals' empty p shells aren't projected on, so their neighbours' counts and shares take in part of that weight.", "The remaining notes are on the crystal's structure and ground state.", "r²SCAN can give a metal moments that are too large, or that the real one lacks, and can choose the wrong order."], "structure": {"cell": {"a": 2.865, "b": 6.75, "c": 5.848}, "sites": [["Ti", "2a", 0, 0, 0], ["V", "2a", 0, 0, 0.4381], ["Rh", "4e", 0.5, 0.2191, 0.7208]], "relaxed_in": "r²SCAN", "starting_structure": "a calculated one from the Open Quantum Materials Database"}, "values": {"filled_shells": {"Ti 3d": {"electrons_per_atom": 2.8, "centre_eV": -2.47, "lower_mark_eV": -4.7, "upper_mark_eV": -0.4}, "V 3d": {"electrons_per_atom": 3.8, "centre_eV": -2.07, "lower_mark_eV": -4.5, "upper_mark_eV": -0.4}, "Rh 4d": {"electrons_per_atom": 8.3, "centre_eV": -3.25, "lower_mark_eV": -4.8, "upper_mark_eV": -1.5}}, "states_at_the_fermi_level_per_eV_per_atom": 0.52, "mean_states_per_eV_per_atom_in_ranges_from_the_fermi_level": {"−1.5 to 0 eV": 0.81, "−0.3 to 0 eV": 0.63, "0 to 0.3 eV": 0.4, "0 to 1.5 eV": 1.18}, "shares_at_the_fermi_level_percent": {"V 3d": 35, "Ti 3d": 28, "Rh 4d": 21, "the rest": 16}, "states_at_the_fermi_level_per_eV_per_atom_of_its_element": {"Ti 3d": 0.58, "V 3d": 0.74, "Rh 4d": 0.22}}, "ground_state": {"method": "r²SCAN", "program": "our DFT code", "energy_above_hull_meV_per_atom": 41, "magnetic_order": "antiferromagnetic"}, "notes_on_the_results": {"notes": ["Within 1.5 eV of the Fermi level the density of states, per eV and atom and averaged over about 0.1 eV, is highest (1.94) at +1.05 eV. Within 1.5 eV of the Fermi level it is lowest (0.39) at +0.15 eV."]}, "run_times": {"this_property": ["Our DFT code, r²SCAN single point with density of states (8 atoms, 432 k-points, 2,530-point k-mesh for the density of states, spin-polarised): 94 s on 16 vCPUs (AMD EPYC)."]}}